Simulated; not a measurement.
{"formula": "Zn2Ga8Al", "space_group": "C2/m", "property": "orbital make-up of the electronic states", "method": {"name": "r²SCAN, with Löwdin's projections of the states", "program": "our DFT code", "known_error": "In our tests on 61 crystals, our DFT code and VASP agreed within 0.05 eV on a centre and 1 point on a share nine times in ten, but another choice of orbitals often changes a share by 10 to 60% of itself, and typically moves a centre by 0.1 eV, or by 0.3 for an early metal's d and 0.7 for a metal's p."}, "notes": ["Our DFT code projects the states on free atoms' orbitals, made orthogonal by Löwdin's method, and our own script averages over energy, so counts and shares are approximate.", "A shell's centre is the mean energy of the middle 80% of its filled states, over all its element's atoms, and its marks are the means around their 10% and 90% points. Its count includes its share of the bonds, so a formally empty shell has one too.", "In our tests against measurement (in arXiv:1505.05245 and arXiv:2007.11150), r²SCAN put the d states of Zn and Cd 1.6 to 3.2 eV too high.", "Energies are from the Fermi level, and states are counted down to −17 eV. A shell may have gaps between its marks, so its centre is a mean and needn't be a level. Weight in a distant band can pull a mark far out, and the centre too.", "Densities of states are of both spins, and are converged to about 5%, except beside narrow peaks and in dips. Those at the Fermi level are averaged over about 0.1 eV, so beside a steep edge they take in its tail.", "The rest of the states lies in shells that aren't named, such as most elements' outer s, or in no orbital, as between the atoms. Most metals' empty p shells aren't projected on, so their neighbours' counts and shares take in part of that weight."], "values": {"filled_shells": {"Zn 3d": {"electrons_per_atom": 9.9, "centre_eV": -7.91, "lower_mark_eV": -8.2, "upper_mark_eV": -7.5}, "Ga 4s": {"electrons_per_atom": 1.2, "centre_eV": -5.9, "lower_mark_eV": -10.1, "upper_mark_eV": -1.4}, "Ga 4p": {"electrons_per_atom": 2.0, "centre_eV": -3.87, "lower_mark_eV": -8.9, "upper_mark_eV": -0.7}, "Al 3p": {"electrons_per_atom": 2.4, "centre_eV": -4.69, "lower_mark_eV": -8.8, "upper_mark_eV": -1.1}}, "states_at_the_fermi_level_per_eV_per_atom": 0.31, "mean_states_per_eV_per_atom_in_ranges_from_the_fermi_level": {"−1.5 to 0 eV": 0.35, "−0.3 to 0 eV": 0.32, "0 to 0.3 eV": 0.32, "0 to 1.5 eV": 0.33}, "shares_at_the_fermi_level_percent": {"Ga 4p": 64, "Ga 4s": 19, "Al 3p": 5, "Zn 3d": 1, "the rest": 11}, "states_at_the_fermi_level_per_eV_per_atom_of_its_element": {"Zn 3d": 0.013, "Ga 4s": 0.082, "Ga 4p": 0.28, "Al 3p": 0.18}}, "structure": {"cell": {"a": 10.766, "b": 8.223, "c": 4.663, "beta": 97.42}, "sites": [["Zn", "4i", 0.1266, 0, 0.5624], ["Ga", "4i", 0.2505, 0, 0.1416], ["Ga", "4i", 0.3765, 0, 0.6952], ["Ga", "8j", 0.0703, 0.2858, 0.7796], ["Al", "2a", 0, 0, 0]], "relaxed_in": "r²SCAN", "starting_structure": "a calculated one from the Alexandria database"}, "ground_state": {"method": "r²SCAN", "program": "our DFT code", "energy_above_hull_meV_per_atom": 102, "magnetic_order": "none"}, "notes_on_the_results": {"notes": ["Within 1.5 eV of the Fermi level the density of states, per eV and atom and averaged over about 0.1 eV, is highest (0.40) at −1.40 eV. Within 1.5 eV of the Fermi level it is lowest (0.26) at +0.85 eV."]}, "run_times": {"this_property": ["Our DFT code, r²SCAN single point with density of states (11 atoms, 288 k-points, 1,400-point k-mesh for the density of states): 40 s on 16 vCPUs (AMD EPYC)."]}}